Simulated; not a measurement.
{"formula": "Ta3WSe2S6", "space_group": "Imm2", "property": "magnetic ground state among collinear orders", "method": {"name": "r²SCAN+rVV10", "program": "dft", "known_error": "On metals with no moment on V to Ni or in an f shell in our tests, it told rightly whether a magnet has a net moment or is an antiferromagnet in 4 of 7, gave moments to 7 of 18 that have no magnetic order, and made weak magnets' moments several times too large. Its competing phases and elements may have used any of our builds. Put on one zero, their energies agreed within 0.13 meV per atom in nine of ten, but about one magnetic run in fifty ended in another state."}, "notes": ["The moments are spins alone, and a site's is that within a sphere whose radius is about 0.4 of its atom's shortest bond.", "A label such as Ta2 counts that element's sites, in the structure's order.", "The magnetic orders were compared without spin–orbit coupling, which is strong on Ta, and can change which is lowest.", "r²SCAN+rVV10 can give a metal moments that are too large, or that the real one lacks, and can choose the wrong order."], "caution": "Some of these results are doubtful; see the notes after them.", "structure": {"cell": {"a": 3.324, "b": 24.84, "c": 5.748}, "sites": [["Ta", "2a", 0, 0, 0], ["Ta", "4d", 0, 0.2499, 0.0079], ["W", "2b", 0, 0.5, 0.0078], ["Se", "4d", 0, 0.3198, 0.6754], ["S", "4d", 0, 0.0607, 0.3428], ["S", "4d", 0, 0.1885, 0.6752], ["S", "4d", 0, 0.438, 0.3337]], "relaxed_in": "r²SCAN+rVV10", "starting_structure": "a calculated one, made by putting other elements into a structure from the Materials Project or the Crystallography Open Database and relaxing it with the learned potential PET-OMat"}, "values": {"magnetic_order": "antiferromagnetic", "kind_of_order_is_decided_in_this_method": true, "net_moment_μB_per_formula_unit": 0.0, "site_moments_μB": {"Ta2": [0.31, -0.31, 0.09, -0.09]}, "with_spin_orbit": {"sizes_of_spin_moments_μB": {"Ta": {"from": 0.01, "to": 0.3}}}, "without_it_on_the_same_k_points": {"sizes_of_spin_moments_μB": {"Ta": {"from": 0.01, "to": 0.31}}}, "list_of_orders": [{"order": "the ground state's order (spins opposed in all of the Ta2–Ta2 pairs at 5.76 Å)", "energy_meV_per_magnetic_atom": -21}, {"order": "spins opposed in none of the Ta2–Ta2 pairs at 5.76 Å and all at 12.41 Å", "energy_meV_per_magnetic_atom": -1.1}, {"order": "parallel spins", "energy_meV_per_magnetic_atom": 0}, {"order": "no moments", "energy_meV_per_magnetic_atom": 32}]}, "ground_state": {"method": "r²SCAN+rVV10", "program": "dft", "energy_above_hull_meV_per_atom": 19}, "notes_on_the_results": {"notes": ["The values with spin–orbit coupling rest on a further run, with no atom moved and the spins started along c. All the others leave it out. A first run with the coupling lost most or all of the spin moments, or their order, so the values with it are from a repeat, which used direct minimisation and ended lower in energy.", "By their coarse meshes of k-points, the list's energies can be several meV off.", "Spins are parallel out to 3.32 Å, and opposed in all of the Ta2–Ta2 pairs at 5.75 Å and in 2/3 at 6.64 Å. The spins form alternating (011) layers, 5.6 Å apart.", "This is the lowest state found from 16 collinear starts. The list's distances and energies, per magnetic atom, are from rougher runs with fewer k-points, on the structure relaxed from parallel spins. With the two compared states relaxed and with the full k-points, this state lies 27 meV per magnetic atom below parallel spins. The atoms that count as magnetic here are 1/3 of the Ta."]}}